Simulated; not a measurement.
{"formula": "TaMn2", "space_group": "P6_3/mmc", "property": "relaxed structure and ground state", "method": {"name": "PBE", "program": "VASP 6.6.1", "in_general": "The crystal is relaxed with density functional theory in VASP, a plane-wave PAW code, using PBE, a GGA functional, with spin. DFT starts from a learned potential's guess (PET-MAD or PET-OMat) where that lies near the starting structure, and from the starting structure too where the guess goes far. A few collinear magnetic orders are tried wherever a moment survives, and the relaxation keeps the starting symmetry unless such an order lowers it. All this is at 0 K, for perfectly ordered crystals, without zero-point energy, spin–orbit coupling, a Hubbard U or long-range dispersion forces. VASP gives the energies, forces and stresses, and our own optimiser moves the atoms and the cell, with the stress corrected for the finite cutoff."}, "structure": {"cell": {"a": 4.807, "c": 7.925}, "sites": [["Ta", "4f", "1/3", "2/3", 0.0641], ["Mn", "2a", 0, 0, 0], ["Mn", "6h", 0.8282, 0.6564, 0.25]], "relaxed_in": "PBE", "starting_structure": "a calculated one from the Materials Project", "before_relaxation": {"space_group": "P6_3/mmc", "cell": {"a": 4.952, "c": 7.869}, "sites": [["Ta", "4f", "1/3", "2/3", 0.0603], ["Mn", "2a", 0, 0, 0], ["Mn", "6h", 0.8301, 0.6602, 0.25]]}}, "values": {"volume_Å3_per_atom": 13.22, "density_g_per_cm3": 12.18, "formation_energy_eV_per_atom": -0.222, "band_gap_eV": 0.0, "magnetic_order": "antiferromagnetic", "net_spin_moment_μB_per_formula_unit": 0.0, "largest_atomic_spin_moment_μB": 0.99}, "notes_on_the_results": {"notes": ["Relaxed TaMn₂: space group P6_3/mmc, 12 atoms in the primitive cell, 13.22 Å³ per atom, 12.18 g/cm³", "Neighbours: Ta has 12 Mn (9 at 2.82 and 3 at 2.83 Å) and 4 Ta (1 at 2.95 and 3 at 2.96 Å). Mn1 has 6 Mn at 2.44 Å and 6 Ta at 2.82 Å [icosahedron]. Mn2 has 6 Mn (2 at 2.33, 2 at 2.44 and 2 at 2.48 Å) and 6 Ta (4 at 2.82 and 2 at 2.83 Å) [icosahedron].", "Formation energy: −0.222 eV per atom, from bcc Ta (space group Im-3m) and α-Mn (space group I-43m, taken as ferrimagnetic, unlike the real metal).", "Magnetism: antiferromagnetic, with no net moment. Spins are opposed in 2/3 of the Mn2–Mn2 pairs at 2.33 Å and in none of the Mn1–Mn2 pairs at 2.44 Å. The moments within atomic spheres, whose radii are about 0.4 of each atom's shortest bond and so grow with it, are Mn1 ±0.99; Mn2 ±0.80 and ±0.69 μB.", "This is the lowest state found from 31 collinear starts. On the structure relaxed from parallel spins, rougher runs with fewer k-points give the states these energies in meV per Mn, by the share of pairs that are opposed: this order (2/3 of Mn2–Mn2 at 2.32 Å, none of Mn1–Mn2 at 2.43 Å, none of Mn1–Mn1 at 3.94 Å and 2/3 at 4.80 Å), −10.0; parallel (0.6 μB on only 5/8 of the Mn), −3.1; parallel (0.4 to 0.7 μB on only 5/8 of the Mn), −2.8; no moments, 0. With each relaxed and with the full k-points, this state lies 9.6 meV per Mn below parallel spins. The list leaves out further states, from −2.8 up.", "This order strains the crystal by up to 0.3% and shifts atoms by up to 0.02 Å, which is averaged out in the structure above.", "Band gap (PBE): none, so it is a metal. The density of states at the Fermi level, averaged over about 0.1 eV, is 1.09 per eV per atom."]}, "run_times": {"this_calculation": ["VASP, PBE single point, 31 runs (12 atoms): from 65 s (196 k-points, light settings) to 11 min (196 k-points, spin-polarised, light settings) on 16 vCPUs, summing to 2.7 h.", "VASP, PBE single point, 7 runs (24 atoms, spin-polarised): from 11 min to 47 min (both of those: 96 k-points, light settings) on 32 vCPUs, summing to 2.2 h.", "The learned potential PET-OMat, finite-difference Hessian to precondition DFT's relaxation, 5 runs: from 9 s (12 atoms) to 17 s (24 atoms) on 4 vCPUs (AMD EPYC), summing to 68 s.", "VASP, PBE relaxation, 3 runs (12 atoms): from 5.8 min (196 k-points, 4 steps) to 21 min (144 k-points, spin-polarised, 7 steps) on 16 vCPUs (AMD EPYC), summing to 48 min.", "VASP, PBE relaxation, 2 runs (24 atoms, spin-polarised): 34 min (60 k-points, 4 steps) and 97 min (54 k-points, 10 steps) on 32 vCPUs (AMD EPYC).", "VASP, PBE single point with band energies (24 atoms, 160 k-points, bands at 102 k-points, spin-polarised): 41 min on 32 vCPUs (Intel Xeon).", "Together these used 221 vCPU-hours."]}}